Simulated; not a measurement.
{"material": "amorphous Ge₀.₆Al₀.₄O₁.₁N₀.₄₇ on monolayer WS₂", "family": "amorphous insulators on monolayer channels", "design": {"channel": "WS2", "host": "Ge", "guest": "Al", "share": 0.4, "nitrogen": 0.3}, "what": "one cell of amorphous Ge₀.₆Al₀.₄O₁.₁N₀.₄₇", "formula": "Al19Ge29N23O52", "method": "Quenched from the melt with the learned potential PET-MAD, which also gave the vibrations, and relaxed with its cell in r²SCAN (our DFT code). The gap with vibrations is from one snapshot, so its difference from the gap at rest is noisy. A gap is at Γ. It passes over one filled level for every 20 anions, and up to as many empty ones that are spread over fewer than ten atoms. The optical permittivity is from r²SCAN in VASP.", "check_against_measurements": {"summary": "This method failed its check, against 20 barriers for holes by photoemission on MoS₂ and WS₂ of one or more layers. A change of insulator was 1.31 eV off (root mean square), where 0.5 was allowed and predicting no change gives 1.28. The values were 1.0 eV off, and the worst, one each of TiO₂ and ZnO, 2.5 eV. Three changes of channel on silica were 0.95 eV off, against 0.57. Six conduction edges by internal photoemission were from 0.4 eV too low to 1.4 eV too high. These figures are from before hydrogen was tethered to the anions in the melt. The channel's gap, which the barrier for electrons subtracts, is unchecked, as are the density, the permittivity and the bonds.", "properties": {}}, "caveats": ["By our own rule, a cell is partly crystallised if its cations' strongest Bragg peak is over half a perfect crystal's. Glassy ones have 0.15 to 0.4 of it, and some lie between.", "The hybrid's gaps of these glasses can miss those of real films by about 2 eV either way. Silica's is 9.9 eV against a measured 8.9 (Afanas'ev and Stesmans, 2000)."], "quench_ps": 14.1, "partly_crystallised": false, "density_g_cm3": 3.345, "optical_permittivity_zz": 2.925, "gap_ev": {"r2scan": 2.532, "hse06": 3.535, "dielectric_dependent_pbe0": 5.12, "dielectric_dependent_pbe0_with_vibrations": 4.87}, "cations": {"Al": {"anions_around": 4.316, "median_bond_angstrom": 1.801}, "Ge": {"anions_around": 3.966, "median_bond_angstrom": 1.815}}, "largest_force_left_ev_angstrom": 0.039, "structure_from_learned_potential": {"lattice_angstrom": [[12.336, 0.0, 0.0], [0.0, 12.336, 0.0], [0.0, 0.0, 12.336]], "sites_fractional": [["O", 0.4735, 0.0929, 0.2758], ["Ge", 0.939, 0.3926, 0.5972], ["O", 0.9386, 0.4432, 0.458], ["Ge", 0.4534, 0.3815, 0.4788], ["Ge", 0.4742, 0.9857, 0.4596], ["Ge", 0.2297, 0.2661, 0.4875], ["Al", 0.6046, 0.3151, 0.8178], ["O", 0.8839, 0.656, 0.5097], ["N", 0.0995, 0.2845, 0.8307], ["O", 0.2082, 0.7024, 0.7418], ["Ge", 0.5944, 0.58, 0.5572], ["Ge", 0.8255, 0.3448, 0.9188], ["Ge", 0.22, 0.006, 0.4954], ["Ge", 0.1172, 0.6159, 0.2488], ["O", 0.0137, 0.3628, 0.2484], ["O", 0.4604, 0.9181, 0.5827], ["Al", 0.2185, 0.4996, 0.0642], ["O", 0.0326, 0.0857, 0.7096], ["Al", 0.9301, 0.8219, 0.8003], ["O", 0.4486, 0.7824, 0.9833], ["O", 0.3626, 0.9924, 0.0048], ["Ge", 0.1046, 0.894, 0.9612], ["Al", 0.614, 0.1846, 0.3861], ["O", 0.5808, 0.0805, 0.4795], ["Al", 0.8097, 0.5162, 0.4579], ["Ge", 0.4779, 0.9433, 0.2393], ["Al", 0.9845, 0.2135, 0.7658], ["Ge", 0.9642, 0.5522, 0.8082], ["O", 0.8972, 0.3747, 0.0427], ["N", 0.6932, 0.8421, 0.5632], ["O", 0.1249, 0.3587, 0.4797], ["O", 0.525, 0.8184, 0.7359], ["Al", 0.1812, 0.6573, 0.8719], ["O", 0.9489, 0.835, 0.3769], ["O", 0.4597, 0.2979, 0.8046], ["N", 0.3564, 0.3078, 0.5692], ["O", 0.4986, 0.5662, 0.0373], ["Al", 0.4019, 0.6519, 0.9695], ["O", 0.2042, 0.9271, 0.6202], ["N", 0.337, 0.4777, 0.1697], ["N", 0.2969, 0.2784, 0.3523], ["O", 0.0405, 0.8527, 0.7116], ["Ge", 0.9943, 0.7167, 0.4388], ["Ge", 0.5531, 0.8069, 0.5963], ["Ge", 0.021, 0.9633, 0.3677], ["Ge", 0.6489, 0.3657, 0.2899], ["N", 0.2436, 0.11, 0.1967], ["Ge", 0.0117, 0.329, 0.1137], ["O", 0.3249, 0.7445, 0.3934], ["O", 0.4669, 0.6353, 0.8431], ["N", 0.1626, 0.1414, 0.5278], ["O", 0.6579, 0.6849, 0.9113], ["O", 0.6898, 0.3041, 0.9311], ["O", 0.6224, 0.0253, 0.6963], ["Ge", 0.5841, 0.5666, 0.8931], ["O", 0.8099, 0.88, 0.7604], ["Ge", 0.086, 0.086, 0.166], ["Al", 0.3043, 0.054, 0.8858], ["Ge", 0.3342, 0.1368, 0.3081], ["O", 0.6793, 0.2307, 0.2682], ["N", 0.0223, 0.4718, 0.6882], ["O", 0.2781, 0.5887, 0.9673], ["N", 0.7926, 0.4409, 0.6053], ["O", 0.1797, 0.9801, 0.8551], ["O", 0.2707, 0.425, 0.7579], ["Al", 0.5106, 0.9666, 0.7637], ["O", 0.5594, 0.9402, 0.1275], ["O", 0.105, 0.7203, 0.5225], ["N", 0.3433, 0.8915, 0.2101], ["N", 0.0934, 0.5341, 0.8783], ["O", 0.6943, 0.2358, 0.4976], ["O", 0.3953, 0.0407, 0.7834], ["Ge", 0.7457, 0.9442, 0.6571], ["O", 0.7959, 0.0643, 0.6048], ["N", 0.9538, 0.2516, 0.6215], ["N", 0.991, 0.0637, 0.2691], ["Ge", 0.3686, 0.3387, 0.7118], ["Al", 0.4859, 0.917, 0.0118], ["O", 0.5789, 0.44, 0.1943], ["O", 0.4991, 0.6498, 0.2645], ["Al", 0.6715, 0.1344, 0.6055], ["O", 0.1596, 0.7454, 0.2429], ["O", 0.9794, 0.0159, 0.4988], ["N", 0.0499, 0.1929, 0.0654], ["O", 0.5284, 0.3064, 0.379], ["O", 0.6992, 0.6144, 0.4579], ["Al", 0.7601, 0.7099, 0.5578], ["Al", 0.146, 0.7776, 0.6435], ["O", 0.1742, 0.4966, 0.3262], ["Ge", 0.4754, 0.5358, 0.1789], ["Al", 0.6786, 0.3462, 0.583], ["Al", 0.0525, 0.4211, 0.3722], ["Al", 0.5525, 0.7741, 0.8694], ["N", 0.8385, 0.4807, 0.8454], ["N", 0.5181, 0.8768, 0.3647], ["N", 0.5019, 0.6896, 0.521], ["Ge", 0.2988, 0.4222, 0.3005], ["Al", 0.1149, 0.9725, 0.7275], ["O", 0.8779, 0.2337, 0.8511], ["N", 0.3479, 0.0597, 0.441], ["Ge", 0.2747, 0.9849, 0.1234], ["N", 0.136, 0.9681, 0.0816], ["N", 0.6164, 0.4628, 0.7999], ["O", 0.9732, 0.8899, 0.9171], ["O", 0.9207, 0.6822, 0.7832], ["O", 0.5625, 0.923, 0.894], ["Al", 0.2479, 0.8295, 0.3125], ["Ge", 0.1264, 0.4214, 0.7853], ["O", 0.27, 0.1791, 0.9406], ["O", 0.1647, 0.769, 0.9568], ["O", 0.0053, 0.6096, 0.3386], ["Ge", 0.4624, 0.7318, 0.3804], ["O", 0.389, 0.4794, 0.3978], ["O", 0.1536, 0.3698, 0.0461], ["Ge", 0.1495, 0.244, 0.963], ["Ge", 0.742, 0.5144, 0.7354], ["Ge", 0.0169, 0.1339, 0.5648], ["O", 0.744, 0.4342, 0.3615], ["N", 0.5588, 0.4383, 0.5615], ["O", 0.6497, 0.2554, 0.6933], ["O", 0.1057, 0.5595, 0.124], ["N", 0.685, 0.6334, 0.6669], ["N", 0.1638, 0.9276, 0.3876]]}, "structure_after_r2scan": {"lattice_angstrom": [[12.576, -0.104, -0.206], [-0.104, 12.218, -0.104], [-0.206, -0.104, 12.195]], "sites_fractional": [["O", 0.4718, 0.0948, 0.2921], ["Ge", 0.9351, 0.3909, 0.5924], ["O", 0.933, 0.4443, 0.4544], ["Ge", 0.4488, 0.3811, 0.4809], ["Ge", 0.4646, 0.9839, 0.4729], ["Ge", 0.2216, 0.2754, 0.4891], ["Al", 0.609, 0.3167, 0.8168], ["O", 0.8779, 0.6579, 0.4978], ["N", 0.0982, 0.2808, 0.8275], ["O", 0.2114, 0.7009, 0.7368], ["Ge", 0.5948, 0.5785, 0.5589], ["Ge", 0.8307, 0.3438, 0.9157], ["Ge", 0.2158, 0.0109, 0.4968], ["Ge", 0.1209, 0.6144, 0.2459], ["O", 0.0224, 0.3658, 0.2469], ["O", 0.46, 0.9149, 0.5963], ["Al", 0.2206, 0.5024, 0.0576], ["O", 0.0302, 0.0834, 0.7038], ["Al", 0.9344, 0.8194, 0.7952], ["O", 0.4541, 0.7847, 0.986], ["O", 0.3635, 0.9939, 0.0089], ["Ge", 0.1099, 0.8929, 0.9582], ["Al", 0.5937, 0.1751, 0.3811], ["O", 0.5709, 0.0795, 0.489], ["Al", 0.8038, 0.5136, 0.4555], ["Ge", 0.4743, 0.9412, 0.2496], ["Al", 0.9813, 0.2113, 0.7604], ["Ge", 0.969, 0.5499, 0.8085], ["O", 0.9073, 0.3748, 0.0394], ["N", 0.69, 0.8421, 0.5622], ["O", 0.1202, 0.3684, 0.4807], ["O", 0.5388, 0.8189, 0.7432], ["Al", 0.1877, 0.6576, 0.8678], ["O", 0.9505, 0.8283, 0.3616], ["O", 0.4655, 0.3036, 0.8065], ["N", 0.3506, 0.3153, 0.5722], ["O", 0.4999, 0.5663, 0.0394], ["Al", 0.4086, 0.6515, 0.9671], ["O", 0.201, 0.9298, 0.6201], ["N", 0.334, 0.4791, 0.1684], ["N", 0.2914, 0.2828, 0.3566], ["O", 0.0434, 0.8488, 0.7091], ["Ge", 0.9908, 0.7127, 0.4311], ["Ge", 0.5556, 0.8054, 0.6013], ["Ge", 0.0214, 0.9592, 0.3586], ["Ge", 0.6372, 0.3581, 0.2911], ["N", 0.2475, 0.1114, 0.1993], ["Ge", 0.0207, 0.3299, 0.1107], ["O", 0.3198, 0.7408, 0.3949], ["O", 0.4742, 0.6352, 0.843], ["N", 0.1573, 0.1464, 0.5256], ["O", 0.6616, 0.6895, 0.9226], ["O", 0.6974, 0.304, 0.9299], ["O", 0.6278, 0.0255, 0.7019], ["Ge", 0.59, 0.5691, 0.8951], ["O", 0.8189, 0.8821, 0.7555], ["Ge", 0.09, 0.0852, 0.1636], ["Al", 0.3085, 0.0546, 0.8861], ["Ge", 0.3327, 0.1405, 0.3172], ["O", 0.6589, 0.2222, 0.2641], ["N", 0.0211, 0.4688, 0.6877], ["O", 0.2842, 0.5916, 0.9643], ["N", 0.7923, 0.44, 0.6029], ["O", 0.1823, 0.9819, 0.8535], ["O", 0.2701, 0.4204, 0.7694], ["Al", 0.5163, 0.9686, 0.7678], ["O", 0.5546, 0.9456, 0.14], ["O", 0.1, 0.718, 0.5182], ["N", 0.341, 0.8911, 0.2154], ["N", 0.0992, 0.5347, 0.8781], ["O", 0.6853, 0.2328, 0.4912], ["O", 0.4019, 0.0394, 0.7894], ["Ge", 0.746, 0.9466, 0.6571], ["O", 0.7918, 0.0663, 0.6005], ["N", 0.9516, 0.2489, 0.6144], ["N", 0.9929, 0.0598, 0.2598], ["Ge", 0.3689, 0.3427, 0.7171], ["Al", 0.4863, 0.9227, 0.0174], ["O", 0.5699, 0.4368, 0.1966], ["O", 0.4938, 0.6518, 0.2667], ["Al", 0.6687, 0.1338, 0.6028], ["O", 0.1523, 0.7485, 0.243], ["O", 0.978, 0.0106, 0.4905], ["N", 0.0568, 0.1917, 0.063], ["O", 0.5171, 0.3031, 0.3796], ["O", 0.6936, 0.6102, 0.4566], ["Al", 0.7584, 0.7108, 0.5528], ["Al", 0.147, 0.7772, 0.6402], ["O", 0.1789, 0.5022, 0.3281], ["Ge", 0.4715, 0.5345, 0.1793], ["Al", 0.677, 0.3447, 0.5783], ["Al", 0.0496, 0.4366, 0.3726], ["Al", 0.5596, 0.7793, 0.8795], ["N", 0.8451, 0.48, 0.8448], ["N", 0.5089, 0.8751, 0.377], ["N", 0.5004, 0.6861, 0.5258], ["Ge", 0.2972, 0.4257, 0.3001], ["Al", 0.1131, 0.9733, 0.7255], ["O", 0.8782, 0.2317, 0.8448], ["N", 0.3441, 0.0622, 0.4511], ["Ge", 0.2772, 0.9853, 0.1257], ["N", 0.141, 0.9673, 0.081], ["N", 0.6238, 0.466, 0.8006], ["O", 0.9795, 0.8868, 0.9153], ["O", 0.9222, 0.6784, 0.7787], ["O", 0.5655, 0.93, 0.9041], ["Al", 0.2454, 0.8298, 0.3148], ["Ge", 0.1264, 0.4185, 0.7839], ["O", 0.2728, 0.1815, 0.9386], ["O", 0.1735, 0.7707, 0.9537], ["O", 0.0104, 0.5981, 0.3349], ["Ge", 0.455, 0.7277, 0.3859], ["O", 0.3905, 0.483, 0.3995], ["O", 0.1573, 0.3698, 0.0424], ["Ge", 0.1524, 0.241, 0.9604], ["Ge", 0.7475, 0.5169, 0.7359], ["Ge", 0.014, 0.1323, 0.5577], ["O", 0.7381, 0.4268, 0.359], ["N", 0.5593, 0.4361, 0.5624], ["O", 0.6499, 0.2562, 0.691], ["O", 0.1103, 0.5596, 0.1176], ["N", 0.6916, 0.6353, 0.6668], ["N", 0.162, 0.9286, 0.3862]]}, "run_times": ["r²SCAN and HSE06 on the channel in our DFT code, 2 runs (3 to 12 atoms): 22 to 28 s each on 16 vCPUs (AMD EPYC, Intel Xeon).", "melt, quench and vibrations of the glass with PET-MAD, 6 runs (123 atoms): 1,290 to 2,899 s each on 4 vCPUs (AMD EPYC, Intel Xeon).", "r²SCAN relaxation of the glass in our DFT code, 6 runs (123 atoms): 88 to 394 s each on 16 vCPUs (AMD EPYC, Intel Xeon).", "levels of the glass in our DFT code, once with HSE06 and twice with dielectric-dependent PBE0, 6 runs (123 atoms): 463 to 954 s each on 16 vCPUs (AMD EPYC, Intel Xeon).", "melt and quench of the film with PET-MAD, 16 runs (145 atoms): 1,821 to 4,746 s each on 4 vCPUs (AMD EPYC).", "relaxation of the sheet on the film with PET-MAD and D3, 16 runs (181 atoms): 379 to 805 s each on 4 vCPUs (AMD EPYC).", "r²SCAN+rVV10 relaxation of the stack in our DFT code, 16 runs (181 atoms): 72 to 494 s each on 16 vCPUs (AMD EPYC, Intel Xeon)."]}